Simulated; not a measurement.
{"step": "Ti(N(CH3)2)2Cl2* → Ti(N(CH3)2)Cl2* + N(CH3)2*", "covered_by": "N(CH3)2*, 5 in the cell, or 3.7 a nm²", "face": "C54-TiSi₂(111)", "about": "Part of a network of reactions for the thermal atomic layer deposition of TiSi2 on itself. The slab was cut from the crystal at rev-vdW-DF2's lattice (a = 4.805, b = 8.267, c = 8.541 Å), and is 6.9 Å thick, with its lowest 42% of atoms held and Si outermost. In rev-vdW-DF2 it had the lowest surface energy of 26 endings of 9 low-index faces that aren't polar, each in its smallest cell, at chemical potentials midway between those of the film's equilibria with its two neighbouring solids. In rev-vdW-DF2's tests of this slab with Cl, CO and an adatom, a finer k-mesh than the energies' moved an energy of adsorption by up to 0.01 eV (1.1%), a wider cell (where the site was the same) by 0.006 eV (0.5%), and more held layers by 0.04 eV (3.5%), where the percentages are of those energies' mean size. The film is taken to be this form of the crystal, though it may grow in another, or be amorphous.", "method": "Plane-wave PAW DFT in our DFT code. rev-vdW-DF2 made the structures and vibrations, from starts that learned potentials proposed, and r²SCAN+rVV10, optB88-vdW and RPBE are single points on those structures. optB88-vdW is close kin to rev-vdW-DF2, so their agreement shows little. RPBE has no dispersion, so it binds large fragments too weakly, to the slab and to each other. A star marks what is adsorbed. Energies are electronic, with no zero-point energy unless they say so. PET-MAD ran with D3 dispersion. The slab is Ti24Si48, with its lowest 30 atoms held, in a cell of 1.36 nm² by 27.5 Å, with a dipole correction. Its k-mesh is 2×2 shifted for structures and 3×3 for energies, which are extrapolated from a Gaussian smearing of 0.2 eV. Each energy had a search for lower electronic states. rev-vdW-DF2's also tested for a magnet, and the other methods have spin only where it found one. In a bond or a structure the slab's atoms are marked (s) and the layer's (l), and z is from the slab's highest atom under the layer alone. Atoms count as bonded within 1.22 times the sum of their covalent radii plus 0.1 Å, and hollows of different stacking aren't told apart. Wavenumbers are with the slab held still, so by the reduced mass the stretch of a bond to one of its atoms is too low, by up to about half where that atom is much the lighter. The layer is held still too, so the stretch of a heavy atom's bond to one of its light atoms can be several times too low. The layer's copies are spectators, and whatever the equation names is added to them. Every structure has that same count, which stay whole on the slab but are arranged anew, and its energy is taken against the layer alone, as its own search arranged it, which needn't be the lowest way. What is added can squeeze the spectators into the rest of a small cell, which can cost more than on a wide face at this coverage. Only a metal atom that is added, bare or in a complex, may bond to spectators, and not if one of its ligands is their like. Any other bond to one counts as another species, and so as another step. Whether such a layer would form, or last at a process's temperature, isn't tested here. Each reactant and product is at its lowest found, in a cell of its own with the whole layer. But Ti(N(CH3)2)2Cl2* was sought by landing the free molecule, so a lower form may lie behind a barrier. A path may pass through such a form, and the values still count from the given one.", "the_layer_alone_in_rev-vdW-DF2": {"copies_by_their_bonds": {"N to 1 Si and 1 Ti": 3, "N to 1 Si": 2}}, "search": "The learned potential PET-MAD began 18 scans and 40 guesses with the bonds half made, tried tops in 80 further arrangements of the spectators, and refined the lowest. DFT tried 2 of its lowest paths, and a lower one may exist. Moves between sites, of the spectators too, are taken to be faster than the step.", "known_errors": ["Against 15 barriers of small molecules on Ru, Rh, Ir and NiAl, derived from measurements (three are those of functionals that match molecular beams, one of them RPBE), the mean absolute error was 0.41 eV (46% of the mean size) in rev-vdW-DF2, 0.50 (55%) in r²SCAN+rVV10, 0.35 (39%) in optB88-vdW and 0.16 (18%) in RPBE. On average rev-vdW-DF2 put the 7 from the gas 0.56 eV (77%) too low, the 5 splittings on the surface 0.29 eV (31%) too low and the 3 recombinations 0.28 eV (22%) too high. In rev-vdW-DF2, 29 differences between them of over 0.2 eV (0.87 on average) were 58% off, and 86% had the right sign. So rev-vdW-DF2 missed our pass mark (0.2 eV and 25%, with differences under 50% off and 85% right in sign). RPBE met it. Trends between faces are barely tested. No measured case had a halogen, a precursor or a large ligand, or was on Mo or a silicide.", "In all 26 whole reactions that were checked against tabulated enthalpies (of metal halides, carbonyls and RuO₄), all four methods put the way from the gaseous precursor to the film too far uphill, by a mean 1.6 to 1.9 eV a molecule (47% to 57% of the mean size). Their spread doesn't show this error, and how it's shared among the steps is unknown.", "That check is of clean faces. Among spectators only two values were checked, water's binding among O on Ru and CO's barrier to burning among O on Rh (with 0.44 of a layer, against the measured 0.5), and the mean absolute error was 0.18 eV (20% of the mean size) in rev-vdW-DF2, 0.33 (37%) in r²SCAN+rVV10, 0.18 (21%) in optB88-vdW and 0.27 (30%) in RPBE. These are too few for a pass.", "A lower arrangement may exist. A fragment that is no step's reactant has seldom had such a start.", "Of 161 random states and tops on covered faces, a search twice as long from another seed found one lower by over 0.1 eV for 29 (18%), by 1.12 eV at most, and only a higher one for 25. It found one for 1 of the 2 that had none.", "In 14 random cases with no spin in the narrower cells, VASP's r²SCAN+rVV10 gave the saddles' heights over their two ends within 0.008 eV of this program's on average (1.0% of their mean size), and 0.04 eV at worst."], "outcome": "The top is a saddle that was converged on DFT's forces, with a negative curvature along its mode. DFT relaxations from its two sides gave the structures before and after it. Those could stop at 0.05 eV/Å, so either may be a shelf and no true minimum.", "top_above_the_reactants_eV": {"covered": {"rev-vdW-DF2": 2.48, "r²SCAN+rVV10": 2.39, "optB88-vdW": 2.41, "RPBE": 4.82, "range": "2.43 eV, 80% of their mean size (0.09 eV without RPBE)"}, "clean": {"rev-vdW-DF2": 0.32, "r²SCAN+rVV10": 0.32, "optB88-vdW": 0.33, "RPBE": 0.22}}, "top_above_the_free_molecule_eV": {"covered": {"rev-vdW-DF2": 2.0, "r²SCAN+rVV10": 1.86, "optB88-vdW": 1.73, "RPBE": 5.03, "range": "3.30 eV, 124% of their mean size (0.27 eV without RPBE)", "signs": "agree"}, "clean": {"rev-vdW-DF2": -1.42, "r²SCAN+rVV10": -1.52, "optB88-vdW": -1.49, "RPBE": 0.39}}, "rise_of_the_top_from_the_clean_face_eV": {"rev-vdW-DF2": 3.42, "r²SCAN+rVV10": 3.38, "optB88-vdW": 3.22, "RPBE": 4.64, "range": "1.42 eV, 39% of their mean size (0.20 eV without RPBE)", "signs": "agree"}, "rates": {"about": "By transition-state theory, at kT/h over the highest in free energy of the top and the two sides, with no tunnelling, diffusion or count of equivalent paths. Where two fragments meet, a constant is per site, and is to be multiplied by both coverages. The adsorbate's atoms vibrate harmonically on a rigid slab, with imaginary modes and those under 50 cm⁻¹ raised to that, which understates the entropy of what is loosely bound. They leave out the layer's own vibrations and the entropy of its arrangements. The products apart have no energy here, so no rise to them is counted.", "°C": [200, 300, 400], "forward": {"rev-vdW-DF2_zero_point_change_to_the_top_eV": 0.09, "rev-vdW-DF2_prefactor_over_the_top_at_300_°C_per_s": "4.2e+09", "log10_rate_constant_per_s": {"rev-vdW-DF2": [-17.6, -12.9, -9.6], "r²SCAN+rVV10": [-16.6, -12.1, -9.0], "optB88-vdW": [-16.8, -12.3, -9.1], "RPBE": [-42.5, -33.5, -27.2], "range": [25.9, 21.4, 18.2], "range_without_RPBE": [1.0, 0.8, 0.6]}}, "from_the_gas": {"about": "Of an ideal gas that is trapped at every collision, and then either leaves or takes this step, on 15 sites a nm². It assumes a free way to where the path begins, which may be a ready hole in the layer, so the real chance may be orders of magnitude lower.", "collisions_per_site_and_s_at_10_Pa": [5600.0, 5100.0, 4700.0], "log10_chance_per_collision_if_the_way_in_is_free": {"rev-vdW-DF2": [-30.6, -26.6, -23.8], "r²SCAN+rVV10": [-29.1, -25.4, -22.8], "optB88-vdW": [-27.7, -24.2, -21.8], "RPBE": [-62.9, -53.3, -46.5], "range": [35.2, 29.1, 24.7], "range_without_RPBE": [2.9, 2.4, 2.0]}}}, "in_rev-vdW-DF2": {"apart": {"Ti(N(CH3)2)2Cl2*": "it lies clear of the slab"}, "along_the_path": {"before": {"eV_against_the_top_on_the_structures_mesh": -1.9, "parting_Ti1–N15_Å": 1.87, "bonded": "it lies clear of the slab"}, "top": {"eV_against_the_top_on_the_structures_mesh": 0.0, "parting_Ti1–N15_Å": 3.02, "bonded": "Ti to 1 Si; N to 1 Si"}, "after": {"eV_against_the_top_on_the_structures_mesh": -0.06, "parting_Ti1–N15_Å": 3.44, "bonded": "Ti to 1 Si; N to 1 Si and 1 Ti"}}, "at_the_top": {"bonds_to_the_slab_Å": {"Ti1–Si(s)": [2.83], "N15–Si(s)": [1.83]}, "own_bonds_Å": {"Ti1–N6": 1.92, "C2–N6": 1.46, "N6–C7": 1.45, "C11–N15": 1.46, "N15–C16": 1.46, "Ti1–Cl20": 2.26, "Ti1–Cl21": 2.23}, "bader_charge_e": -0.69, "bader_charges_e": {"Ti1": 1.67, "C2": 0.31, "N6": -1.07, "C7": 0.34, "C11": 0.31, "N15": -1.41, "C16": 0.32, "Cl20": -0.62, "Cl21": -0.6}, "work_function_eV": {"the_layer_alone": 3.29, "with_it": 3.48}, "moment_of_the_cell_μB": 0.5, "wavenumbers_cm-1": "136i 46 65 68 79 88 95 119 128 148 152 174 207 221 246 263 288 295 313 339 353 372 383 395 406 533 561 925 930 1032 1041 1049 1095 1096 1106 1125 1166 1217 1220 1378 1382 1404 1409 1422 1425 1430 1434 1438 1444 1448 1465 2853 2868 2895 2897 2907 2956 2987 3045 3045 3056 3066 3081", "to_the_nearest_spectators_Å": ["H14–N(l) 2.13", "Ti1–H(l) 2.46", "Cl20–H(l) 2.53"], "structure_Å": "Ti1 0.00 0.00 2.26; C2 -0.12 -0.87 4.98; H3 0.02 -0.01 5.66; H4 -0.61 -1.68 5.55; H5 0.86 -1.22 4.66; N6 -0.96 -0.49 3.84; C7 -2.26 -0.08 4.34; H8 -2.17 0.82 4.98; H9 -2.96 0.15 3.53; H10 -2.71 -0.88 4.97; C11 -2.62 -2.27 2.10; H12 -2.32 -2.40 3.15; H13 -3.03 -1.27 1.99; H14 -3.40 -3.00 1.85; N15 -1.46 -2.43 1.23; C16 -0.45 -3.32 1.79; H17 -0.29 -3.08 2.86; H18 0.50 -3.19 1.27; H19 -0.75 -4.37 1.71; Cl20 0.65 1.97 3.16; Cl21 1.93 -1.12 2.28; Si(s) -1.16 -1.16 -0.05; N(l) -4.12 -5.01 1.76; H(l) -2.15 1.09 1.78; H(l) 1.13 4.37 2.47"}}, "notes": ["Ti(N(CH3)2)2Cl2* is bound differently on the clean face (Ti to 2 Si and 1 Ti; N to 1 Si (×2)), so the two faces' values are of unlike states.", "The top's structure and vibrations were found without spin. Its single point has spin, which lowers it by 0.03 eV in rev-vdW-DF2.", "In RPBE the reactant lies above the free molecule at this structure, so barriers and rates from that state mean little there."], "run_times": ["a search for a fragment's layers with the learned potential PET-MAD (180 atoms): 5,243 s on 16 vCPUs (AMD EPYC).", "anneals by molecular dynamics, and relaxations with a learned potential, and not DFT (117 atoms): 127 s on one shared H100.", "relaxations with a learned potential, and not DFT (117 atoms): 2 s on one shared H100.", "rev-vdW-DF2 relaxation of a slab in our DFT code, 5 runs (117 atoms): 136 to 236 s each on 16 vCPUs (AMD EPYC, Intel Xeon).", "rev-vdW-DF2 single point on a slab in our DFT code, with a search for lower electronic states, 4 runs (117 to 138 atoms): 24 to 427 s each on 16 vCPUs (AMD EPYC, Intel Xeon).", "a search for a fragment's poses with the learned potential PET-MAD (93 atoms): 564 s on 16 vCPUs (AMD EPYC).", "a search for a step's saddles with the learned potential PET-MAD, 2 runs (93 to 138 atoms): 665 to 3,561 s each on 16 vCPUs (AMD EPYC).", "a search for a fragment's poses among spectators with the learned potential PET-MAD (138 atoms): 841 s on 16 vCPUs (AMD EPYC).", "rev-vdW-DF2 search for a saddle and its ends in our DFT code, with the learned potential PET-MAD choosing the steps (138 atoms): 3,505 s on 16 vCPUs (AMD EPYC).", "r²SCAN+rVV10 single point on a slab in our DFT code, with a search for lower electronic states (117 atoms): 289 s on 16 vCPUs (Intel Xeon).", "optB88-vdW single point on a slab in our DFT code, with a search for lower electronic states (117 atoms): 151 s on 16 vCPUs (Intel Xeon).", "RPBE single point on a slab in our DFT code, with a search for lower electronic states (117 atoms): 59 s on 16 vCPUs (Intel Xeon).", "r²SCAN+rVV10 single point on a slab in our DFT code, with a search for lower electronic states (138 atoms): 453 s on 32 vCPUs (Intel Xeon).", "optB88-vdW single point on a slab in our DFT code, with a search for lower electronic states (138 atoms): 304 s on 32 vCPUs (Intel Xeon).", "RPBE single point on a slab in our DFT code, with a search for lower electronic states (138 atoms): 165 s on 32 vCPUs (Intel Xeon).", "rev-vdW-DF2 force constants of an adsorbate by finite differences in our DFT code, 4 runs (138 atoms): 531 to 1,646 s each on 16 vCPUs (AMD EPYC, Intel Xeon)."]}